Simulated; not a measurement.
{"formula": "LaAlV2O8", "space_group": "P-3m1", "property": "spin–orbit splittings at the band edges", "method": {"name": "r²SCAN with spin–orbit coupling", "program": "dft", "known_error": "In our tests on 11 semiconductors with no atom heavier than tellurium, r²SCAN's split-off energies were typically 5% under the measured ones (in Carrier and Wei, arXiv:cond-mat/0403409), while its gaps are usually too narrow, and its spin splittings have had only one test against measurement (Sakano et al., arXiv:1205.3005)."}, "notes": ["The bands, and so the gap, were made self-consistent with spin–orbit coupling, with no atom moved.", "The crystal has an inversion, which with time reversal keeps every level twofold, so no band's spins are split.", "Coordinates of k are in the reciprocal axes of the conventional cell.", "The remaining notes are on the crystal's structure and ground state.", "In our tests on thirteen oxides of pentavalent V, the gap in r²SCAN was from 13% narrower than the measured one to 30% wider, and more often wider."], "structure": {"cell": {"a": 5.386, "c": 6.493}, "sites": [["La", "1a", 0, 0, 0], ["Al", "1b", 0, 0, 0.5], ["V", "2d", "1/3", "2/3", 0.2443], ["O", "2d", "1/3", "2/3", 0.9888], ["O", "6i", 0.1566, 0.8434, 0.3179]], "relaxed_in": "r²SCAN", "starting_structure": "a calculated one from the Alexandria database"}, "values": {"r²SCAN_gap_without_the_coupling_eV": 3.61, "r²SCAN_gap_with_the_coupling_eV": 3.61, "valence_top_at": "Γ", "conduction_bottom_at": "near k = (0, 0.37, 0.25)", "valence_spin_splitting_meV": 0, "valence_spin_splitting_coefficient_α_eV_Å": 0, "conduction_spin_splitting_meV": 0, "conduction_spin_splitting_coefficient_α_eV_Å": 0}, "ground_state": {"method": "r²SCAN", "program": "dft", "energy_above_hull_meV_per_atom": 39, "magnetic_order": "none"}, "notes_on_the_results": {"notes": ["Without the coupling, neither edge is a threefold level that lies clear of the other bands, so no split-off energy is given."]}, "run_times": {"this_property": ["r²SCAN+SOC single point with band energies (12 atoms, 72 k-points, with a search for the band edges over many further k-points): 11 s on 16 vCPUs (AMD EPYC)."]}}